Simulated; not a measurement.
{"conductor": "NiSi (MnP type)", "space_group": "Pnma", "boundary": "(101) twin boundary", "disorientation_deg": 85, "guest": "S in place of Ni", "series": ["The resistance that guests add to the (101) twin boundary of NiSi (MnP type)", "The resistance that S adds to conductors' grain boundaries"], "method": "Landauer transmission at zero bias between two semi-infinite perfect crystals, from plane-wave PAW DFT in our DFT code, in r²SCAN, PBEsol and LAK (the meta-GGA of Lebeda, Aschebrock and Kümmel), all on one structure. The junction's potential comes from a slab of 424 atoms, with about 15 Å or more of each crystal, k-points that span 38 Å or more, a Gaussian smearing of 0.1 eV and no search for lower electronic states. Each crystal's potential comes from a bulk run of its own. The plane waves fade out smoothly around 480 eV in r²SCAN, 360 eV in PBEsol and 570 eV in LAK. The conductance per area, G, is averaged over the electrons' energies at 300 K, with the atoms at rest, and is summed over 308 inequivalent k-points in r²SCAN, which the program refined. With G₁ and G₂ the perfect crystals' ballistic conductances, the specific resistance is 1/G − (1/G₁ + 1/G₂)/2, a formula that takes the arriving electrons' directions to be randomised. 1 fΩ m² is 10⁻¹⁵ Ω m². Those sizes and methods are of the cell with 0.99 guests per nm². The clean boundary has the same cutoffs, in its own repeat.", "structure_found_by": "The clean boundary is flat, ordered and at 0 K. 978 trials on interatomic potentials, ranked by the learned potential PET-MAD, proposed its forms, at the crystal's own composition. r²SCAN relaxed the best in a periodic bicrystal, whose boundaries are about 13 Å apart, and this is the lowest that ended soundly, or the simplest that ties with it. It was then set between two perfect crystals at r²SCAN's lattice, which were held at the offset of that bicrystal's grains, and r²SCAN relaxed the 20 Å between them again, in a slab with about 7 Å or more of each. At 0.99 guests per nm², a learned potential proposed the guest's sites, r²SCAN relaxed 8 of them, and the lowest sound one was taken. Every cell was relaxed as a bicrystal with guests at one of its two boundaries, whose grains could part and slide, and then between perfect crystals as the clean one was. The guests are an ordered array, and not a random one. The dilute guest had no moment over 0.1 μB, so no cell has spin.", "tests": "On 15 ordered grain boundaries in 11 conductors, 25 Å of each crystal in the slab changed the resistance by at most 0.5%. Relaxing a region about 10 Å thicker around each of those boundaries changed its resistance by at most 2%. As a second code, SIESTA with TBtrans repeated 200 of our smaller ordered boundaries in PBEsol, on the same structures and by the same formula. Of those, 95 had a guest, and 183 were drawn at random. It gave no result on 2 more. Our DFT code's whole resistance differed from SIESTA's by a median 1.3%, and by at most 20%. In seven null tests, in which the guest was the host's own atom in a shaken supercell, the resistance came within 1.5% of the clean boundary's, and our margin for a real change is twice that. Without the refined run, what the guests add in the main method moved by a median 0.2% of the clean boundary's resistance, and by at most 3%, in 51 cells of 19 cases. A null test at copper's coherent twin was then 3.6% off, so without that run the margin is 7% at a boundary that reflects under a tenth.", "lab_check": "We found no usable measurement of what a known amount of an impurity adds to a boundary's resistance. On elemental metals' clean boundaries this method missed its lab check, as in earlier studies, since real polycrystals resisted up to several times as much.", "doubts": ["Some of these results are doubtful; see the notes after them."], "the_dilute_site": {"about": "In r²SCAN, PBEsol and RPBE, on r²SCAN's structures, scaled to each method's lattice, at a fixed length and at 0 K. A negative energy favours the boundary over the guest's lowest such site in the bulk. In 20 tests, twice the area moved such an energy by about 0.04 eV on average (3 to 6% of the mean size), and by 0.2 eV at most. The lab check above isn't of these energies.", "sort": "in place of Ni", "distance_from_the_boundary's_plane_A": 0.01, "segregation_energy_eV": {"r²SCAN": -1.84, "PBEsol": -1.7, "RPBE": -1.47}}, "by_coverage": [{"guests_per_nm2": 0.99, "guests'_spacing_along_their_rows_and_between_those_A": [10.1, 10.0], "doubts": ["Some of these results are doubtful; see the notes after them."], "results": {"r²SCAN": {"specific_resistance_fOhm_m2": 1.59, "conductance_per_fOhm_m2": 0.3135, "perfect_crystal's_ballistic_conductance_per_fOhm_m2": 0.623, "percent_of_channels_reflected": 49.7, "program's_estimate_of_the_k_sum's_error_in_the_conductance_percent": 0.7}, "PBEsol": {"specific_resistance_fOhm_m2": 1.54, "conductance_per_fOhm_m2": 0.3198, "perfect_crystal's_ballistic_conductance_per_fOhm_m2": 0.632, "percent_of_channels_reflected": 49.4, "program's_estimate_of_the_k_sum's_error_in_the_conductance_percent": 0.7}, "LAK": {"specific_resistance_fOhm_m2": 1.63, "conductance_per_fOhm_m2": 0.3077, "perfect_crystal's_ballistic_conductance_per_fOhm_m2": 0.618, "percent_of_channels_reflected": 50.2, "program's_estimate_of_the_k_sum's_error_in_the_conductance_percent": 0.7}}, "clean_boundary's_specific_resistance_fOhm_m2": {"r²SCAN": 1.67, "PBEsol": 1.61, "LAK": 1.75}, "added_resistance_fOhm_m2": {"r²SCAN": -0.09, "PBEsol": -0.06, "LAK": -0.12}, "added_as_percent_of_the_clean": {"r²SCAN": -5, "PBEsol": -4, "LAK": -7}, "agreement": "All 3 methods with a value have it lower the resistance, by 4% to 7%.", "in_r²SCAN": {"guest's_neighbours_within_1.25_times_its_shortest_bonds_A": {"Ni": [2.24, 2.24, 2.33, 2.33], "Si": [2.75]}, "widening_over_the_clean_boundary_A": 0.03, "grains'_slide_from_the_start_A": 0.08, "largest_change_in_a_distance_under_3.5_A_from_the_start_A": 0.03, "guest's_Bader_charge_e": -0.65}, "notes_on_the_results": {"doubts": ["In r²SCAN and PBEsol and LAK this cell or the clean one lacks the second, refined self-consistent run, so their difference is less sure."]}}], "the_boundary": {"about": "In r²SCAN, for the clean boundary in the periodic bicrystal. A bond joins unlike atoms within 2.94 Å. An atom is disturbed if its neighbours lie, as a root mean square, over a tenth of the shortest bond from their places in either grain.", "lattice_constants_A": [5.111, 3.345, 5.569], "energy_J_m2": 0.573, "excess_volume_A3_per_A2": 0.15, "repeat's_area_A2": 50.6, "the_boundary's_plane_is": "a glide plane", "disturbed_atoms_per_nm2": 39.6, "net_bonds_missing_per_nm2": 7.9, "shortest_distances_A": {"bicrystal": {"Ni–Ni": 2.54, "Ni–Si": 2.23, "Si–Si": 2.62}, "bulk": {"Ni–Ni": 2.64, "Ni–Si": 2.26, "Si–Si": 2.65}}}, "structure_at_0.99_guests_per_nm2": {"guest's_place_among_the_atoms_between_counted_from_0": 84, "repeat_in_the_plane_A": [[6.6893, 7.5588, 0.0], [-6.6893, 7.5588, 0.0]], "lower_crystal": {"fills_the_heights_below_A": 3.57, "vectors_A": [[3.3447, 0.0, 0.0], [0.0, 7.5588, 0.0], [0.0, -3.4559, 3.7655]], "atoms_A": [["Ni", 5.852, 4.367, 5.519], ["Ni", 7.525, 0.641, 5.462], ["Ni", 7.525, -0.586, 7.805], ["Ni", 5.852, 3.141, 7.862], ["Si", 5.852, 1.292, 3.884], ["Si", 7.525, 2.851, 6.303], ["Si", 7.525, 2.49, 9.44], ["Si", 5.852, 0.931, 7.021]]}, "atoms_between_A": [["Si", -0.835, 8.851, 3.883], ["Si", -0.838, 1.292, 3.886], ["Si", 2.509, 8.85, 3.886], ["Si", -4.184, 8.851, 3.883], ["Ni", 0.836, 10.425, 4.049], ["Ni", 0.835, 2.866, 4.049], ["Ni", -2.509, 2.869, 4.046], ["Ni", -2.509, 10.427, 4.044], ["Ni", 5.852, 6.599, 4.098], ["Ni", -0.835, 6.598, 4.095], ["Ni", -4.184, 6.598, 4.095], ["Ni", 2.508, 6.599, 4.098], ["Ni", 0.839, 8.206, 5.477], ["Ni", -5.858, 8.206, 5.477], ["Ni", 4.18, 8.197, 5.471], ["Ni", -2.509, 8.196, 5.456], ["Ni", -0.835, 11.923, 5.52], ["Ni", -0.833, 4.361, 5.516], ["Ni", 2.504, 11.92, 5.516], ["Ni", 2.506, 4.364, 5.52], ["Si", 0.835, 13.51, 5.672], ["Si", 0.836, 5.951, 5.672], ["Si", -2.509, 5.936, 5.652], ["Si", 4.18, 5.942, 5.667], ["Si", 0.835, 10.415, 6.323], ["Si", 0.835, 2.856, 6.323], ["Si", -2.509, 2.847, 6.308], ["Si", -2.509, 10.408, 6.308], ["Si", -0.84, 8.497, 7.028], ["Si", -4.179, 8.497, 7.028], ["Si", 5.85, 8.483, 7.051], ["Si", 2.51, 8.483, 7.051], ["Si", -0.839, 5.387, 7.627], ["Si", -0.831, 12.952, 7.635], ["Si", -4.18, 5.387, 7.627], ["Si", 2.502, 5.394, 7.635], ["Ni", -2.509, 6.973, 7.76], ["Ni", 4.18, 6.963, 7.796], ["Ni", 0.83, 6.971, 7.818], ["Ni", -5.848, 6.971, 7.818], ["Ni", -0.851, 10.694, 7.879], ["Ni", 2.522, 3.136, 7.879], ["Ni", -0.851, 3.129, 7.884], ["Ni", 2.522, 10.688, 7.884], ["Ni", 0.825, 4.763, 9.181], ["Ni", 0.846, 12.322, 9.181], ["Ni", -2.509, 4.725, 9.197], ["Ni", 4.18, 4.749, 9.21], ["Ni", -4.169, 8.462, 9.287], ["Ni", -0.85, 8.462, 9.287], ["Ni", 5.834, 8.469, 9.322], ["Ni", 2.527, 8.469, 9.322], ["Si", 0.823, 2.469, 9.433], ["Si", 0.848, 10.028, 9.433], ["Si", 4.18, 10.045, 9.532], ["Si", -2.509, 10.112, 9.637], ["Si", -2.509, 6.907, 9.967], ["Si", 4.18, 6.908, 10.037], ["Si", 0.809, 6.986, 10.119], ["Si", -5.827, 6.986, 10.119], ["Si", -0.833, 12.585, 10.739], ["Si", 2.505, 5.026, 10.739], ["Si", -4.207, 5.01, 10.746], ["Si", -0.811, 5.01, 10.746], ["Si", -4.149, 9.525, 11.374], ["Si", -0.87, 9.525, 11.374], ["Ni", 0.766, 11.084, 11.449], ["Ni", 0.905, 3.526, 11.449], ["Si", -0.821, 1.991, 11.513], ["Si", 2.493, 9.55, 11.513], ["Ni", -2.509, 3.594, 11.577], ["Ni", 5.767, 7.227, 11.61], ["Ni", 2.594, 7.227, 11.61], ["Ni", -4.011, 7.194, 11.639], ["Ni", -1.007, 7.194, 11.639], ["Ni", 2.209, 12.541, 12.986], ["Ni", -0.538, 4.982, 12.986], ["Si", -2.509, 8.529, 13.025], ["Ni", 2.292, 5.096, 13.031], ["Ni", -0.621, 12.655, 13.031], ["Si", -5.85, 6.908, 13.07], ["Si", 0.832, 6.908, 13.07], ["Si", 4.18, 6.666, 13.157], ["Si", -2.509, 5.997, 13.161], ["S", -2.509, 11.484, 13.329], ["Si", 4.18, 10.059, 13.577], ["Ni", -4.618, 8.839, 13.588], ["Ni", -0.4, 8.839, 13.588], ["Si", 0.849, 10.766, 13.687], ["Si", 0.823, 3.207, 13.687], ["Ni", -0.601, 1.218, 13.692], ["Ni", 2.272, 8.777, 13.692], ["Ni", 2.638, 3.639, 15.047], ["Ni", -0.966, 11.198, 15.047], ["Ni", -0.975, 3.526, 15.052], ["Ni", 2.646, 11.085, 15.052], ["Ni", -2.509, 7.425, 15.083], ["Si", -4.195, 5.828, 15.18], ["Si", -0.823, 5.827, 15.18], ["Ni", 4.18, 7.5, 15.189], ["Si", 2.476, 5.953, 15.228], ["Si", -0.804, 13.512, 15.228], ["Ni", -5.801, 7.446, 15.272], ["Ni", 0.783, 7.446, 15.272], ["Si", -4.144, 8.996, 15.835], ["Si", -0.873, 8.996, 15.836], ["Si", 2.478, 8.942, 15.952], ["Si", -0.806, 1.383, 15.952], ["Si", 0.852, 3.344, 16.531], ["Si", 0.819, 10.903, 16.531], ["Si", -2.509, 10.832, 16.67], ["Si", -2.509, 3.282, 16.672], ["Si", -2.509, 6.375, 17.172], ["Si", 4.181, 6.405, 17.218], ["Si", 0.851, 13.96, 17.252], ["Si", 0.82, 6.401, 17.252], ["Ni", -0.827, 4.815, 17.37], ["Ni", -4.191, 4.815, 17.37], ["Ni", -0.844, 12.405, 17.373], ["Ni", 2.516, 4.846, 17.373], ["Ni", -2.509, 8.633, 17.45], ["Ni", 0.896, 1.143, 17.467], ["Ni", 0.776, 8.701, 17.467], ["Ni", 4.18, 8.653, 17.496], ["Ni", -4.162, 7.037, 18.798], ["Ni", -0.855, 7.037, 18.799], ["Ni", 2.498, 7.051, 18.804], ["Ni", 5.863, 7.051, 18.804], ["Ni", 0.855, 3.324, 18.843], ["Ni", 0.817, 10.883, 18.843], ["Ni", -2.509, 10.895, 18.893], ["Ni", -2.509, 3.318, 18.894], ["Si", 2.486, 9.306, 19.023], ["Si", -4.161, 9.299, 19.037], ["Si", -0.814, 1.747, 19.023], ["Si", -0.856, 9.299, 19.037], ["Si", -4.186, 4.83, 19.635], ["Si", -0.832, 4.83, 19.635], ["Si", 2.505, 4.848, 19.642], ["Si", -0.833, 12.406, 19.642], ["Si", -5.843, 6.765, 20.364], ["Si", 0.825, 6.765, 20.364], ["Si", 4.181, 6.772, 20.363], ["Si", -2.509, 6.751, 20.371], ["Si", 0.841, 2.301, 20.994], ["Si", 0.831, 9.86, 20.994], ["Si", 4.181, 9.843, 21.006], ["Si", -2.509, 9.859, 21.008], ["Ni", 5.861, 8.278, 21.154], ["Ni", -0.84, 8.274, 21.156], ["Ni", 2.5, 8.278, 21.154], ["Ni", -4.178, 8.274, 21.156], ["Ni", 0.837, 12.11, 21.201], ["Ni", 0.834, 4.551, 21.201], ["Ni", -2.509, 12.118, 21.208], ["Ni", -2.509, 4.542, 21.204], ["Ni", -0.835, 2.946, 22.574], ["Ni", -0.836, 10.509, 22.577], ["Ni", 2.506, 10.505, 22.574], ["Ni", 2.507, 2.95, 22.577], ["Ni", -5.851, 6.777, 22.63], ["Ni", 0.833, 6.777, 22.63], ["Ni", 4.18, 6.779, 22.627], ["Ni", -2.509, 6.776, 22.629], ["Si", -0.836, 12.762, 22.789], ["Si", -0.838, 5.198, 22.79], ["Si", 2.507, 5.203, 22.789], ["Si", -4.18, 5.198, 22.79]], "upper_crystal": {"fills_the_heights_above_A": 23.104, "vectors_A": [[-3.3447, 0.0, 0.0], [0.0, -7.5588, 0.0], [0.0, 3.4559, 3.7655]], "atoms_A": [["Ni", 7.525, 3.324, 18.869], ["Ni", 5.853, 7.05, 18.811], ["Ni", 5.853, 8.276, 21.154], ["Ni", 7.525, 4.55, 21.212], ["Si", 7.525, 6.399, 17.233], ["Si", 5.853, 4.84, 19.652], ["Si", 5.853, 5.201, 22.79], ["Si", 7.525, 6.76, 20.371]]}}, "notes_on_the_results": {"doubts": ["Few or none of the search's random starts led straight to this form, so a lower one may well exist."]}, "run_times": ["r²SCAN relaxation between two leads, in our DFT code (148 atoms): 13 s on one H200.", "r²SCAN relaxation of a bicrystal and its third vector, in our DFT code, 2 runs (224 atoms): 136 to 378 s each on 32 vCPUs (AMD EPYC 9755, Intel Xeon).", "r²SCAN relaxation between two leads, in our DFT code (296 atoms): 1,371 s on 32 vCPUs (AMD EPYC 9755).", "r²SCAN transmission in our DFT code (424 atoms): 596 s on one H100.", "PBEsol transmission in our DFT code (424 atoms): 724 s on one H100.", "LAK transmission in our DFT code (424 atoms): 978 s on one H100.", "r²SCAN transmission in our DFT code (212 atoms): 3,014 s on 32 vCPUs (Intel Xeon).", "PBEsol transmission in our DFT code (212 atoms): 3,132 s on 32 vCPUs (AMD EPYC 9755).", "LAK transmission in our DFT code (212 atoms): 4,368 s on 32 vCPUs (AMD EPYC 9755)."]}